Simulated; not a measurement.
{"formula": "Ni2CuGa", "space_group": "Fm-3m", "property": "optical response and colour of a metal", "method": {"name": "r²SCAN", "program": "dft", "known_error": "In our tests on 21 metals, its reflectance near 633 nm missed the measured one by 4 percentage points in the median, but by 19 to 28 in copper, TiN and AuAl₂, and in an earlier test by 38 in VN."}, "notes": ["The spectrum is that of independent particles, without local fields or spin–orbit coupling. The free electrons' damping isn't calculated, but taken as 0.1 eV. The transitions between bands are smeared by 0.1 eV, and their lifetimes, which would smooth peaks and dips, are left out.", "A reflectance is a flat surface's at normal incidence, and the colour is that of its mirror reflection in daylight. They and ε are means over polarisations. The film is free-standing and has that mean ε, and the sunlight is AM1.5G. The sphere is far smaller than the wavelength, and a value for a range is a mean over photon energy.", "r²SCAN puts the filled d bands of Cu too high, so any transitions from them begin too low, in a true metal by some tenths of an eV.", "The lowest plasmon is taken as the first energy at which ε₁ rises through zero with an ε₂ under 2, or under 5 if that zero is sharp. The strongest peak of energy loss can lie far higher. Over 8 eV ε₁ often grazes zero, so the plasmon can be many eV wide, and another zero could have counted. Its energy hasn't been tested against measurement."], "caution": "The crystal's structure or ground state is in some doubt; see the notes after the results.", "values": {"unscreened_plasma_energy_of_free_electrons_eV": 6.28, "lowest_plasmon_eV": 14.95, "interband_onset_eV": null, "reflectance_percent": {"450 nm": 46, "550 nm": 53, "633 nm": 57, "650 nm": 57}, "permittivity_at_633_nm": {"ε1": -5.3, "ε2": 14}, "interband_ε2": {"0.5 eV": 36, "0.75 eV": 19, "1 eV": 22, "1.25 eV": 20, "1.5 eV": 15, "2 eV": 13, "3 eV": 8.1, "5 eV": 6.3}, "plasmonic_quality_−ε1/ε2_at_633_nm": 0.38, "colour_CIELAB": {"L*": 78, "a*": 0, "b*": 7, "C*": 7}, "sunlight_absorbed_by_an_opaque_piece_percent": 37, "daylight_through_a_10_nm_film_percent": 34, "absorption_of_a_small_sphere_in_water_um2_per_um3": {"400 to 700 nm": 25, "700 to 1350 nm": 6.2}, "mean_interband_ε2_from_800_to_2500_nm": 21}, "structure": {"cell": {"a": 5.659}, "sites": [["Ni", "8c", 0.25, 0.25, 0.25], ["Cu", "4a", 0, 0, 0], ["Ga", "4b", 0.5, 0.5, 0.5]], "relaxed_in": "r²SCAN", "starting_structure": "a calculated one from the Alexandria database"}, "ground_state": {"method": "r²SCAN", "program": "dft", "energy_above_hull_meV_per_atom": 19, "magnetic_order": "none"}, "notes_on_the_results": {"notes": ["The mean ε₁ first rises through zero at 3.38 eV, but with an ε₂ of 7.5 that is too damped to count as a plasmon. The lowest zero that is sharp, or has little loss, is the plasmon at 14.95 eV.", "Up to 8 eV, the mean ε₂ of the transitions between bands has local peaks of 9.3 at 4.3 eV and 8.9 at 6.2 eV. It is already over 1 at 0.3 eV, the lowest energy that is looked at, so no onset is given. A clear window, in which it stays under 1 just above the plasmon, is looked for only where the plasmon lies under 5 eV.", "Between 0.5 and 5 eV, a small sphere of it in water absorbs with its most prominent peak at 3.64 eV, where its cross-section for each volume is 42 μm² per μm³ and ε is 0.68 + 6.7i. By 5 eV that cross-section has risen further, to 55. The sphere's plasmon needs ε₁ near −3.5 and a small ε₂.", "The remaining notes are on the crystal's structure and ground state.", "The crystal lies 19 meV per atom above another structure of this formula, one from our own calculations in space group I4/mmm."]}, "run_times": {"this_property": ["r²SCAN single point with independent-particle optics (4 atoms, 11×11×11 k-mesh, 62 bands, k·p interpolation between the k-points): 25 s on 4 vCPUs (AMD EPYC)."]}}